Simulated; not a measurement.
{"material": "amorphous SiO₂/largely crystalline HfO₂ with an oxide layer of 75% La and 25% Hg", "family": "dipole layers between amorphous silica and largely crystalline hafnia", "design": {"dopant": "La", "codopant": "Hg", "share": 25}, "added_cations_1e14_per_cm2": {"Hg": 1.81, "La": 5.44}, "method": "Learned potentials made this structure. NEP89 quenched the two films, and PET-MAD relaxed them, and then, with every mass set to 25 u, melted the middle of the stack at 5000 K, held it at 3200 K for 4.5 ps, cooled it to 1400 K in 9 ps and then to 100 K, and relaxed it. r²SCAN at 500 eV (PAW, Γ point, dipole correction) then relaxed it for up to 12 steps, towards 0.12 eV/Å. Atoms tagged 0 stayed where the potentials put them, and those tagged 2 moved as one body. The undoped stacks' and crystalline oxides' values were calculated beforehand in the DFT code, with the same PAW files. A threshold shift is the vacuum step of a blank, which is the same stack with a layer of HfO₂, less this stack's.", "check_against_measurements": "This method missed its check: for six elements, differences between mean shifts were 0.32 V off, where 0.25 was allowed and predicting no change gives 0.44. That supports a large change's direction, and not its size. The other quantities are unchecked. No measured shift was compared for Hg.", "limits": "There is no silicon channel, gate metal or fixed charge, and the layer was put at the interface by hand. The potentials have no explicit long-range electrostatics. PET-MAD's energies favour large dipoles more than r²SCAN's do, so it probably exaggerates differences between layers. The slab's free faces can set its gap. The melt's height is fixed by an assumed volume for each oxide, which the added thickness mostly repeats.", "note": "This is one small glass. Its step scatters from glass to glass by 0.6 to 1.2 V, depending on the layer, so only the mean of many is a prediction. A state's shares are as the DFT code divides it among the atoms, and another division would give other shares.", "zero_of_the_shifts": "The blank only adds HfO₂ to HfO₂, which should shift nothing, yet its vacuum step lies 0.26 ± 0.05 V from that of the stack with no layer, for an unknown cause. So the zero of these shifts is unsure by about that much, and those from the blank were mostly more negative than the measured ones.", "threshold_shift_of_all_cells_V": {"mean": -0.756, "standard_error": 0.068, "cells": 102, "mean_from_the_stack_with_no_layer": -0.483}, "r2SCAN": {"vacuum_step_hafnia_less_silica_eV": -0.678, "slab_gap_eV": 3.63, "highest_filled_state_shares": {"Si": 0.0, "O": 0.95, "Hf": 0.05, "La": 0.0, "Hg": 0.0}, "lowest_empty_state_shares": {"Si": 0.03, "O": 0.54, "Hf": 0.01, "La": 0.05, "Hg": 0.36}, "threshold_shift_V": -1.404, "largest_force_left_eV_per_angstrom": 0.052, "dopants": {"Hg": {"effective_coordination_number": 2.2, "oxygen_bond_angstrom": 2.05, "share_of_its_oxygens_on_Si": 0.8, "share_of_its_oxygens_on_Hf": 0.0}, "La": {"effective_coordination_number": 5.21, "oxygen_bond_angstrom": 2.396, "share_of_its_oxygens_on_Si": 0.41, "share_of_its_oxygens_on_Hf": 0.59}}, "Si_O_Si_bridges": 42, "oxygens_on_one_Si": 12, "O_O_bonds": 0}, "structure_from_the_learned_potentials": {"cell_angstrom": [10.5, 10.5, 29.0], "elements": "Si Si Si O O Si O Si O O O O O Si O Si O Si O O O Si O O Si O O O O O Si Si Si O Si Si O Si O O O O Si O Si O O O O O Si Si O O O Si Si O O O Si O O Si O O O O O O O O Hf O O O Hf O O O O O O O O O O O Hf Hf O O O O Hf O Hf Hf Hf Hf Hf O O O O Hf O Hf O Hf Hf O O O O Hf O O Hf O Hf Hf Hf O O Hf Hf O Hf Hf O O O O Hf O O O O O O O O O La O O O La O La O O O La O Hg O La O Hg O La", "tags": "1000001001111010101000100000111111001100000110100011111111101111011010001222122122122221111112211121212112121222112111222112211122122121112212211111111111111111111", "positions_angstrom": [[4.63, 6.983, 11.656], [4.351, 6.326, 8.621], [2.448, 8.462, 7.772], [2.838, 4.144, 5.932], [7.627, 9.33, 5.075], [5.653, 1.527, 7.522], [4.943, 0.912, 8.937], [7.677, 0.293, 5.769], [6.146, 0.677, 6.202], [2.698, 8.09, 16.468], [1.182, 8.545, 11.745], [4.048, 6.439, 10.211], [5.799, 8.151, 11.432], [7.079, 5.138, 5.875], [7.274, 10.336, 11.148], [1.261, 4.443, 6.182], [9.58, 4.042, 9.513], [0.442, 7.311, 6.123], [2.493, 1.432, 9.868], [1.574, 8.473, 6.389], [0.241, 3.421, 5.381], [9.214, 2.897, 5.697], [9.367, 7.752, 12.682], [8.537, 1.519, 5.038], [8.112, 7.9, 5.705], [5.745, 7.101, 8.463], [7.882, 7.853, 7.326], [10.353, 6.924, 7.574], [7.022, 4.016, 10.492], [9.792, 10.264, 11.757], [0.153, 7.455, 9.102], [8.662, 0.658, 11.064], [10.086, 8.668, 11.593], [0.567, 6.11, 9.89], [7.291, 6.694, 8.315], [4.309, 4.074, 6.611], [3.365, 9.742, 10.74], [6.202, 9.569, 12.146], [3.362, 9.729, 8.12], [4.557, 2.524, 6.923], [8.149, 4.062, 5.313], [8.451, 0.153, 7.187], [8.473, 1.536, 8.055], [9.652, 8.303, 10.047], [3.51, 0.205, 9.439], [7.405, 5.312, 7.466], [1.414, 8.442, 8.992], [3.285, 7.091, 7.687], [7.002, 2.208, 8.125], [9.685, 7.836, 5.27], [2.638, 9.147, 12.114], [8.393, 4.771, 10.363], [8.076, 6.262, 9.7], [4.572, 1.782, 16.047], [2.67, 6.086, 18.076], [9.743, 3.054, 12.372], [2.069, 2.58, 10.985], [8.962, 1.13, 9.549], [0.608, 2.414, 11.759], [4.376, 4.826, 8.045], [3.095, 1.84, 16.773], [6.624, 9.28, 13.692], [3.255, 2.867, 12.031], [0.596, 4.598, 9.321], [0.984, 4.418, 7.802], [1.787, 3.916, 10.138], [5.62, 3.178, 13.776], [9.368, 2.627, 7.295], [8.432, 2.877, 19.424], [7.318, 6.586, 5.14], [1.026, 5.926, 5.544], [5.529, 4.662, 5.685], [9.494, 4.477, 18.403], [3.872, 6.37, 22.139], [6.36, 1.124, 23.898], [3.873, 9.87, 22.141], [6.52, 2.848, 19.825], [6.402, 6.37, 21.942], [1.155, 6.366, 21.963], [0.048, 8.092, 20.331], [6.359, 4.622, 23.896], [3.56, 1.116, 23.959], [7.857, 0.11, 18.662], [8.8, 8.118, 23.962], [1.114, 4.617, 23.919], [6.36, 8.127, 23.892], [9.129, 2.863, 22.147], [7.667, 5.709, 15.046], [6.269, 9.805, 19.674], [1.392, 6.452, 16.482], [4.343, 4.693, 16.227], [0.05, 4.639, 20.241], [5.554, 1.152, 20.242], [6.402, 9.877, 21.938], [2.411, 6.367, 23.542], [1.655, 5.745, 14.636], [1.445, 6.292, 19.87], [1.668, 2.741, 19.847], [10.247, 1.115, 22.442], [1.322, 9.929, 19.889], [7.652, 9.868, 23.526], [2.475, 8.243, 19.522], [1.156, 9.868, 21.961], [5.218, 9.453, 18.046], [5.453, 4.622, 20.25], [2.411, 2.866, 23.542], [10.473, 7.756, 15.929], [10.244, 4.615, 22.444], [7.568, 8.191, 19.813], [7.652, 6.368, 23.529], [2.411, 9.867, 23.542], [9.129, 9.866, 22.145], [0.132, 9.965, 18.257], [2.531, 0.987, 20.043], [6.404, 2.866, 21.939], [4.146, 4.598, 18.292], [5.819, 3.376, 18.066], [9.209, 4.582, 11.887], [7.652, 2.864, 23.528], [3.56, 8.117, 23.958], [4.991, 4.62, 22.423], [0.038, 2.869, 15.881], [6.45, 6.52, 19.842], [1.156, 2.862, 21.96], [3.875, 2.869, 22.143], [9.442, 1.257, 18.329], [3.884, 8.025, 18.11], [5.213, 6.461, 18.243], [4.99, 8.121, 22.42], [4.992, 1.12, 22.422], [2.48, 10.077, 13.431], [1.115, 8.119, 23.919], [8.798, 4.614, 23.96], [0.447, 2.826, 18.192], [10.245, 8.118, 22.444], [7.968, 5.717, 18.741], [10.444, 1.138, 20.242], [10.405, 4.838, 16.422], [1.116, 1.119, 23.919], [8.802, 1.114, 23.961], [2.68, 4.537, 19.975], [9.13, 6.367, 22.15], [3.558, 4.619, 23.957], [2.573, 0.36, 17.076], [6.522, 3.667, 15.865], [8.699, 3.027, 16.953], [2.045, 2.532, 15.661], [5.003, 5.726, 12.574], [5.658, 2.674, 11.637], [5.154, 0.315, 12.322], [9.808, 5.992, 14.053], [5.097, 8.094, 20.312], [10.055, 0.969, 16.259], [9.937, 3.3, 13.965], [3.555, 4.49, 14.032], [3.492, 7.81, 12.477], [4.506, 0.68, 14.301], [3.111, 2.808, 18.098], [1.228, 9.836, 15.598], [8.527, 2.015, 12.0], [6.975, 7.437, 14.355], [0.174, 6.338, 18.315], [9.191, 8.153, 18.277]]}, "structure_after_r2SCAN": {"cell_angstrom": [10.5, 10.5, 29.0], "elements": "Si Si Si O O Si O Si O O O O O Si O Si O Si O O O Si O O Si O O O O O Si Si Si O Si Si O Si O O O O Si O Si O O O O O Si Si O O O Si Si O O O Si O O Si O O O O O O O O Hf O O O Hf O O O O O O O O O O O Hf Hf O O O O Hf O Hf Hf Hf Hf Hf O O O O Hf O Hf O Hf Hf O O O O Hf O O Hf O Hf Hf Hf O O Hf Hf O Hf Hf O O O O Hf O O O O O O O O O La O O O La O La O O O La O Hg O La O Hg O La", "tags": "1000001001111010101000100000111111001100000110100011111111101111011010001222122122122221111112211121212112121222112111222112211122122121112212211111111111111111111", "positions_angstrom": [[4.662, 6.985, 11.596], [4.351, 6.326, 8.621], [2.448, 8.462, 7.772], [2.838, 4.144, 5.932], [7.627, 9.33, 5.075], [5.653, 1.527, 7.522], [4.937, 0.923, 8.93], [7.677, 0.293, 5.769], [6.146, 0.677, 6.202], [2.932, 8.057, 16.179], [1.199, 8.482, 11.751], [4.008, 6.416, 10.193], [5.832, 8.108, 11.253], [7.079, 5.138, 5.875], [7.384, 10.228, 11.045], [1.261, 4.443, 6.182], [9.577, 4.059, 9.45], [0.442, 7.311, 6.123], [2.437, 1.438, 9.738], [1.574, 8.473, 6.389], [0.241, 3.421, 5.381], [9.214, 2.897, 5.697], [9.335, 7.772, 12.62], [8.537, 1.519, 5.038], [8.112, 7.9, 5.705], [5.745, 7.101, 8.463], [7.882, 7.853, 7.326], [10.353, 6.924, 7.574], [7.005, 4.025, 10.35], [9.884, 10.281, 11.724], [0.152, 7.464, 9.097], [8.721, 0.62, 11.022], [10.108, 8.671, 11.567], [0.561, 6.125, 9.894], [7.291, 6.694, 8.315], [4.309, 4.074, 6.611], [3.319, 9.757, 10.68], [6.264, 9.488, 12.004], [3.362, 9.729, 8.12], [4.557, 2.524, 6.923], [8.149, 4.062, 5.313], [8.451, 0.153, 7.187], [8.473, 1.536, 8.055], [9.661, 8.339, 10.016], [3.485, 0.222, 9.404], [7.405, 5.312, 7.466], [1.42, 8.441, 8.988], [3.285, 7.091, 7.687], [7.002, 2.208, 8.125], [9.685, 7.836, 5.27], [2.654, 9.139, 12.056], [8.38, 4.774, 10.297], [8.095, 6.291, 9.687], [4.793, 1.719, 15.847], [2.949, 6.062, 17.789], [9.731, 3.037, 12.256], [2.054, 2.56, 10.894], [9.014, 1.137, 9.521], [0.57, 2.378, 11.608], [4.376, 4.826, 8.045], [3.313, 1.798, 16.549], [6.617, 9.177, 13.558], [3.272, 2.769, 11.91], [0.592, 4.618, 9.315], [0.984, 4.418, 7.802], [1.796, 3.948, 10.124], [5.753, 3.079, 13.52], [9.368, 2.627, 7.295], [8.702, 2.864, 19.173], [7.318, 6.586, 5.14], [1.026, 5.926, 5.544], [5.529, 4.662, 5.685], [9.74, 4.466, 18.145], [4.18, 6.352, 21.831], [6.667, 1.106, 23.59], [4.18, 9.851, 21.832], [6.787, 2.812, 19.528], [6.709, 6.352, 21.633], [1.462, 6.348, 21.654], [0.35, 8.077, 20.034], [6.666, 4.603, 23.587], [3.867, 1.098, 23.651], [8.091, 0.098, 18.362], [9.106, 8.1, 23.653], [1.421, 4.598, 23.61], [6.667, 8.108, 23.583], [9.436, 2.845, 21.839], [7.792, 5.616, 14.847], [6.507, 9.786, 19.349], [1.636, 6.442, 16.225], [4.578, 4.63, 15.968], [0.339, 4.612, 19.948], [5.812, 1.125, 19.941], [6.708, 9.859, 21.629], [2.718, 6.349, 23.234], [1.808, 5.675, 14.398], [1.742, 6.289, 19.578], [1.927, 2.746, 19.554], [10.554, 1.097, 22.133], [1.617, 9.938, 19.574], [7.959, 9.85, 23.218], [2.747, 8.241, 19.203], [1.463, 9.85, 21.653], [5.489, 9.415, 17.704], [5.734, 4.598, 19.944], [2.718, 2.848, 23.233], [10.677, 7.712, 15.685], [10.551, 4.597, 22.136], [7.805, 8.184, 19.522], [7.959, 6.35, 23.22], [2.718, 9.849, 23.234], [9.436, 9.848, 21.837], [0.375, 9.951, 17.965], [2.803, 0.999, 19.766], [6.711, 2.848, 21.631], [4.418, 4.574, 18.023], [6.076, 3.331, 17.78], [9.179, 4.558, 11.801], [7.959, 2.846, 23.22], [3.866, 8.099, 23.65], [5.298, 4.602, 22.114], [0.266, 2.861, 15.67], [6.71, 6.5, 19.536], [1.464, 2.843, 21.651], [4.182, 2.85, 21.835], [9.674, 1.239, 18.065], [4.159, 7.989, 17.802], [5.493, 6.43, 17.925], [5.297, 8.103, 22.112], [5.299, 1.101, 22.113], [2.538, 10.12, 13.32], [1.422, 8.1, 23.611], [9.105, 4.596, 23.651], [0.688, 2.812, 17.892], [10.552, 8.099, 22.136], [8.247, 5.731, 18.472], [10.722, 1.119, 19.942], [10.592, 4.835, 16.174], [1.423, 1.101, 23.61], [9.109, 1.096, 23.652], [2.962, 4.532, 19.705], [9.436, 6.349, 21.841], [3.865, 4.601, 23.648], [2.773, 0.339, 16.911], [6.767, 3.547, 15.582], [8.921, 3.003, 16.714], [2.271, 2.481, 15.418], [5.097, 5.761, 12.514], [5.689, 2.568, 11.408], [5.218, 0.23, 12.13], [9.939, 5.979, 13.919], [5.346, 8.067, 19.989], [10.252, 0.97, 15.993], [10.003, 3.296, 13.819], [3.69, 4.381, 13.867], [3.557, 7.844, 12.419], [4.686, 0.638, 14.119], [3.34, 2.81, 17.832], [1.385, 9.822, 15.428], [8.512, 1.98, 11.939], [7.009, 7.318, 14.176], [0.461, 6.31, 18.042], [9.465, 8.124, 18.033]]}, "run_times": ["melt and quench of 2 cells with the learned potential PET-MAD, 64 runs (163 atoms): 2,840 to 6,545 s each on 4 vCPUs (AMD EPYC, Intel Xeon).", "r²SCAN relaxation, 112 runs (163 atoms): 130 to 1,193 s each on 16 vCPUs (AMD EPYC, Intel Xeon).", "HSE06 single point, 4 runs (163 atoms): 837 to 1,008 s each on 16 vCPUs (Intel Xeon)."]}